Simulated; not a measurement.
{"formula": "ZrW2O8", "space_group": "P2_13", "property": "orbital make-up of the electronic states", "method": {"name": "r²SCAN, with Löwdin's projections of the states", "program": "our DFT code", "known_error": "In our tests on 61 crystals, our DFT code and VASP agreed within 0.05 eV on a centre and 1 point on a share nine times in ten, but another choice of orbitals often changes a share by 10 to 60% of itself, and typically moves a centre by 0.1 eV, or by 0.3 for an early metal's d and 0.7 for a metal's p."}, "notes": ["Our DFT code projects the states on free atoms' orbitals, made orthogonal by Löwdin's method, and our own script averages over energy, so counts and shares are approximate.", "A shell's centre is the mean energy of the middle 80% of its filled states, over all its element's atoms, and its marks are the means around their 10% and 90% points. Its count includes its share of the bonds, so a formally empty shell has one too.", "What a shell has below the lowest energy that is counted, as in the 2s bands of N, O and F, is left out, so its count can be short.", "Energies are from the valence-band top, and states are counted down to −12 eV. A shell may have gaps between its marks, so its centre is a mean and needn't be a level. Weight in a distant band can pull a mark far out, and the centre too.", "The shares of the highest filled and the lowest empty state are means over any states that are degenerate with them. Those within 0.3 eV can differ, since a flatter band nearby can outweigh that state.", "The rest of the states lies in shells that aren't named, such as most elements' outer s, or in no orbital, as between the atoms. Most metals' empty p shells aren't projected on, so their neighbours' counts and shares take in part of that weight.", "These states are calculated without spin–orbit coupling, which would split W 5d.", "The remaining notes are on the crystal's structure and ground state.", "In a wide-gap oxide of Ti, V, Nb, Ta, Mo or W, the gap in r²SCAN is typically 0 to 15% below the measured edge of absorption, by our tests."], "caution": "The crystal's structure or ground state is in some doubt; see the notes after the results.", "values": {"filled_shells": {"Zr 4d": {"electrons_per_atom": 1.6, "centre_eV": -3.28, "lower_mark_eV": -4.8, "upper_mark_eV": -1.2}, "W 5d": {"electrons_per_atom": 3.1, "centre_eV": -3.63, "lower_mark_eV": -4.7, "upper_mark_eV": -2.2}, "O 2p": {"electrons_per_atom": 4.8, "centre_eV": -2.07, "lower_mark_eV": -4.3, "upper_mark_eV": -0.4}}, "shares_within_0.3_eV_of_the_valence_band_top_percent": {"O 2p": 97, "W 5d": 1, "Zr 4d": 1, "the rest": 1}, "shares_within_0.3_eV_of_the_conduction_band_bottom_percent": {"Zr 4d": 41, "W 5d": 40, "O 2p": 15, "the rest": 4}, "shares_of_the_highest_filled_state_percent": {"O 2p": 98, "the rest": 1}, "shares_of_the_lowest_empty_state_percent": {"Zr 4d": 44, "W 5d": 40, "O 2p": 13, "the rest": 3}}, "structure": {"cell": {"a": 9.209}, "sites": [["Zr", "4a", 0.2516, 0.2516, 0.2516], ["W", "4a", 0.5913, 0.5913, 0.5913], ["W", "4a", 0.8497, 0.8497, 0.8497], ["O", "4a", 0.484, 0.484, 0.484], ["O", "4a", 0.7409, 0.7409, 0.7409], ["O", "12b", 0.036, 0.8064, 0.8166], ["O", "12b", 0.0441, 0.3035, 0.188]], "relaxed_in": "r²SCAN", "starting_structure": "a measured one from the Crystallography Open Database"}, "ground_state": {"method": "r²SCAN", "program": "our DFT code", "energy_above_hull_meV_per_atom": 47, "magnetic_order": "none"}, "notes_on_the_results": {"notes": ["The remaining notes are on the crystal's structure and ground state.", "Another structure of this formula, one built by analogy with a form of ZrMo₂O₈, in space group C2/m, lies 5 meV per atom below the crystal."]}, "run_times": {"this_property": ["Our DFT code, r²SCAN single point with density of states (44 atoms, 3×3×3 k-mesh, 6×6×6 k-mesh for the density of states): 3.0 min on 16 vCPUs (AMD EPYC)."]}}